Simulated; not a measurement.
{"formula": "Si2ON2", "space_group": "Cmc2_1", "property": "core-level shift in X-ray photoemission", "of": {"line": "N 1s", "reference": "TiN, in space group 225"}, "method": {"name": "r²SCAN without spin–orbit coupling, with a core electron taken out of one atom in a supercell of 60 atoms, and the valence electrons relaxed (ΔSCF). Our own script subtracts the reference crystal's result", "program": "VASP 6.6.1, with our DFT code and pydefect 0.10.1 for a charged supercell's images", "known_error": "In our tests on 16 lines of oxides with a gap, 11 shifts were 0.4 to 1.5 eV above the measured ones, by 1.1 on average, and the others, which were Ti's and those of the narrow-gap Bi₂O₂Se, were up to 0.8 below them."}, "notes": ["The hole leaves the supercell charged. The screening part includes a correction of +0.72 eV for its periodic images, with the electrons' permittivity of 3.0 to 3.4 that our DFT code gives in r²SCAN.", "Counted from the valence band's top, as the known error's measurements of such crystals are too, a shift tells as much of that top as of the atom's charge. Counted from the Fermi level, as most spectra are, the line would lie higher by up to that top's real distance from the conduction band. The top is r²SCAN's, whose error differs between kinds of state, so a small shift between two crystals with unlike tops may be the functional's.", "A positive shift is a higher binding energy than the reference's. The initial-state part is from the level's depth in the ground state, and the screening part is positive where the hole is screened less well than in the reference. Satellites, vibrations and surfaces are left out.", "The level's depth is from the crystal's own cell, and the screening part from two runs of the supercell with the same settings, with the hole and without. There the hole's atom is a species of its own, and the others may have softer PAW files.", "The reference was calculated at its measured structure.", "The remaining notes are on the crystal's structure and ground state.", "The gap in r²SCAN is typically 20 to 30% too narrow, by our tests."], "values": {"binding_energy_from_the_valence_band_top_eV": 396.1, "binding_energy_shift_eV": -1.07, "initial_state_part_eV": -3.28, "screening_part_eV": 2.21, "counted_from": "the valence band's top", "reference_counted_from": "the Fermi level"}, "structure": {"cell": {"a": 8.885, "b": 5.501, "c": 4.856}, "sites": [["Si", "8b", 0.1768, 0.1506, 0], ["O", "4a", 0, 0.2108, 0.0513], ["N", "8b", 0.2183, 0.1241, 0.6552]], "relaxed_in": "r²SCAN", "starting_structure": "a measured one from the Crystallography Open Database"}, "ground_state": {"method": "r²SCAN", "program": "our DFT code", "energy_above_hull_meV_per_atom": 0, "magnetic_order": "none"}, "run_times": {"this_property": ["Our DFT code, r²SCAN DFPT permittivity and Born charges with their ground state (10 atoms, 72 k-points, further k-points of its own for the field's response): 9 s on 4 vCPUs (AMD EPYC).", "pydefect, image-charge correction: 2 s on 4 vCPUs (AMD EPYC).", "Its runs, timed or not, include those on its reference."]}}